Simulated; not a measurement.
{"formula": "CaFeRuB2", "space_group": "I-4m2", "property": "Mössbauer parameters", "of": {"nucleus": "99Ru"}, "method": {"name": "r²SCAN", "program": "our DFT code", "known_error": "In our tests its isomer shifts missed 11 measured ones by 0.06 mm/s on average, of a range of 1.9."}, "notes": ["The parameters are for atoms at rest. Velocities are for the γ ray of 89.4 keV. The coupling is eQVzz, for the excited level's tabulated quadrupole moment Q of +231 mb (Stone, IAEA, INDC(NDS)-0833, 2021).", "The hyperfine field rests on the calculated magnetic order, leaves out its orbital and dipolar parts, which can be as large, and isn't given as a value. In our tests on two oxides, with parallel spins, it was 0.9 and 2.9 times the measured one.", "The isomer shift is against Ru metal, from the density at the nucleus by a straight line that is fitted to the measured shifts of 11 sites. Four of those are complex ions, which we calculated in salts of our own choice. We haven't compared this nucleus's calculated couplings with measured ones.", "The gradients are those of the magnetic state, whose order, uneven filling of the orbitals or slight distortion can give a site a gradient or an asymmetry that the structure's symmetry forbids.", "The remaining notes are on the crystal's structure and ground state.", "r²SCAN puts the magnetic metals Cr, Fe and Co too low in energy beside many of their compounds, so one that has been made can seem unstable, most of all where that element is among its competing phases.", "r²SCAN can give a metal moments that are too large, or that the real one lacks, and can choose the wrong order."], "values": {"sites": {"Ru": {"isomer_shift_mm_per_s": 0.05, "quadrupole_coupling_mm_per_s": 0.84, "Vzz_1e21_V_per_m2": 10.8, "asymmetry": 0, "Vzz_axis": "along c", "contact_hyperfine_field_T": null}}}, "structure": {"cell": {"a": 3.772, "c": 10.093}, "sites": [["Ca", "2a", 0, 0, 0], ["Fe", "2c", 0, 0.5, 0.25], ["Ru", "2d", 0, 0.5, 0.75], ["B", "4e", 0, 0, 0.3294]], "relaxed_in": "r²SCAN", "starting_structure": "a calculated one from the Alexandria database"}, "ground_state": {"method": "r²SCAN", "program": "our DFT code", "energy_above_hull_meV_per_atom": 58, "magnetic_order": "ferromagnetic"}, "repeats": [{"of": "a Mössbauer calculation", "report": ["Where the record gives no value, any figure that this repeat has for it isn't a value either.", "Mössbauer parameters of ⁹⁹Ru, by VASP in r²SCAN, for the crystal at rest. Every atom is held where it was in our DFT code's calculation of the quadrupole splitting.", "Ru: quadrupole coupling eQVzz +0.99 mm/s, from Vzz = +12.8 along c and η = 0.", "Vzz is in 10²¹ V/m², and the coupling is for Q = +231 mb, which is the excited level's.", "By ABINIT in r²SCAN, with every atom held where it was in our DFT code's calculation, the isomer shift of ⁹⁹Ru is +0.05 mm/s at Ru. ABINIT freezes the core electrons, so it has a straight-line calibration of its own, which misses 11 measured sites by 0.06 mm/s on average.", "ABINIT's shift is for our DFT code's structure, and comes from a line of its own, fitted to nearly the same measured crystals. The number of sites follows from the structure, which the repeat holds, so it isn't checked."]}], "notes_on_the_results": {"notes": ["At Ru the calculation gives a contact hyperfine field of −18.7 T, counted as positive along the crystal's net spin moment.", "By Löwdin's projections, Ru's d orbitals hold 7.26 electrons, and dxy + dx²−y² − (dxz + dyz)/2 − dz² is −0.22, with z along the axis of Vzz. These counts move charge from anions to cations, so they compare only between sites with like neighbours, and to about 0.03 electron. A positive imbalance makes Vzz more positive, but uneven p orbitals, which aren't counted, often outweigh it."]}, "run_times": {"this_property": ["Our DFT code, r²SCAN single point with electric field gradients, 2 runs (5 atoms, spin-polarised): 36 s (3,087 k-points) and 62 s (5,400 k-points) on 16 vCPUs (AMD EPYC).", "Our DFT code, r²SCAN single point (5 atoms, 1,200 k-points, spin-polarised): 61 s on 4 vCPUs (AMD EPYC).", "Together these used 30 vCPU-minutes."]}}